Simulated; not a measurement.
{"what": "The passage of one C atom through graphene with no defect.", "series": ["Non-metal atoms through graphene with no defect (the atom changes)", "C atoms through openings in graphene (the opening changes)", "C atoms through sheets with no defect (the sheet changes)"], "method": "Plane-wave PAW DFT in VASP 6.6.1, with Gaussian smearing of 0.05 eV, and a correction of the energy for the cell's dipole. Structures, and every value that names no other method, are from r²SCAN+rVV10 on a shifted 2×2 k-mesh, at its own lattice constant. Structures, paths and vibrations are on quicker settings (450 eV, coarser grids and softer datasets), and the values under energies are single points at 500 eV. At each minimum and top the next lower total moment was tried too. So was the next higher, if the free guest and the empty sheet have that much, if moments were opposed, or if the gap for turning a spin was under 1.2 eV. Where a low-lying state had two or more unpaired electrons on separate atoms, one start with those opposed was tried as well. The values of HSE06+D3(BJ), rev-vdW-DF2, RPBE+D3(0) are single points at those structures, from r²SCAN+rVV10's lowest spin state and any of another total within 0.4 eV, and not their own minima or saddles. D3 is added by the library dftd3, with no three-body term. Each value under energies includes the change that r²SCAN+rVV10 gave on a shifted 4×4 k-mesh. The periodic cell is neutral, with one guest, and the sheet free-standing, with no substrate or field. Spin is collinear, with no spin–orbit coupling. Energies are static, with no zero-point or thermal terms, except where they say so.", "search": "The learned potential PET-MAD-S 1.6 proposed the structures: it dropped the atom on up to ten spots of each face (or of one, where they're alike) and put it at 16 random places in the sheet, all within 2.3 Å of the cell's middle, and relaxed 3 ways through, of which 1 had its minima relaxed in DFT. The minima and tops given here were then relaxed in r²SCAN+rVV10, with every atom free and the cell fixed, by our own optimiser. A hop's images were roughly relaxed across it, each with a spring to its proposed place, and its saddle was then converged with no spring. A saddle's order was tested only in the guest's own vibrations. The atom was also dropped on any of the usual sites that those lacked in r²SCAN+rVV10 itself, and straight over the potential's best landing if that lay within the sheet and no other drop had reached it. The path is the lowest over all those hops, which may be joined through copies by symmetry. Hops that looked far lower than the highest weren't climbed. No path was tried on which the atom stays behind in place of one of the sheet's, or carries one away, so a lower route may exist.", "lab_check": "This kind missed its only measured barrier: r²SCAN+rVV10 gives 4.2 eV for H through flat graphene, four times the 1.0 eV that one lab infers for it (Sun et al., arXiv:1912.09220), perhaps of another process. H's binding to graphene is within 3% of a value inferred from its lifetime on graphite, and Si's bond in graphene's vacancy within 4% of its imaged length. Six of seven observed sites or moments are right. The exception is H on h-BN, which is seen on B in a thin film, and here rests unbonded. Nothing is checked for the chalcogenides, or for a barrier at a defect.", "known_errors": "The search can miss a lower path or minimum. Two random cases that were searched again, harder and from another seed, gave the same within 1 meV, which is too few to say how often. The cell's size is still untested for atoms. The other functionals are at the main one's lattice constant, so part of their spread is strain. In graphene and h-BN, RPBE gains about 0.8 eV for each Å by which the sheet's bonds lengthen in all, which can be most of a low barrier, and rev-vdW-DF2 a third of that. ", "definitions": "A minimum counts if the guest has pulled none of the sheet's atoms from its place, or else only where no other was found. A landing is the lowest such one that an atom dropped from that side relaxed into, which can lie within the sheet, or any lower one on the paths at over 0.5 Å from the middle on that side, if the way from there has the same top. A barrier is the path's top over that landing, so it leaves out the energy to get away again afterwards. The binding energy is the free atom's and the empty sheet's, less that of the deepest minimum that counts, which needn't lie on the path. A height is over the sheet's middle plane, as that lies about the atom. ", "empty_sheet": {"cell": "C72", "lattice_constant_A": 2.456, "faces_are_alike": true, "widest_straight_channel_radius_to_the_nuclei_A": 1.42, "buckling_A": 0.02, "cell_moment_muB": 0}, "free_atom_moment_muB": {"r²SCAN+rVV10": 2.0, "HSE06+D3(BJ)": 2.0, "rev-vdW-DF2": 2.0, "RPBE+D3(0)": 2.0}, "outcome": "In r²SCAN+rVV10 the top lies 1.8 eV over the free atom, so a landed atom leaves the sheet more easily than it passes, unless leaving has as high a barrier, which wasn't calculated. The guest is one of the sheet's own elements, so it can fill an empty site, or change places with one of the sheet's atoms. Only its own passage was searched, and such an exchange may be far easier, so no rate is given. On this very path the guest pushes a like atom out of the lower face, and the highest point that was calculated before that lies only 0.6 eV over the landing, in r²SCAN+rVV10 on the quicker settings. So the element probably gets through far more easily than the barrier suggests, which is only that for the same atom to come out.", "energies": {"barrier_from_above_eV": {"r²SCAN+rVV10": 2.76, "HSE06+D3(BJ)": 2.98, "rev-vdW-DF2": 2.59, "RPBE+D3(0)": 2.64}, "binding_energy_eV": {"r²SCAN+rVV10": 1.0, "HSE06+D3(BJ)": 0.97, "rev-vdW-DF2": 1.34, "RPBE+D3(0)": 1.13}, "top_over_the_free_atom_eV": {"r²SCAN+rVV10": 1.76, "HSE06+D3(BJ)": 2.01, "rev-vdW-DF2": 1.25, "RPBE+D3(0)": 1.51}}, "the_guest's_vibrations_per_cm": {"about": "Harmonic, and negative where imaginary. The sheet is held still, so the top's lowest, which is taken as the one along the path, can be real. Those under about 100, or 200 for H, are within the noise.", "at_the_landing_from_above": [306, 474, 740], "at_the_top": [253, 537, 1586]}, "what_zero_point_energy_would_add_to_the_barrier_eV": 0.04, "landing_from_above": {"height_A": 1.53, "nearest_neighbours_A": {"C": [1.53, 1.53]}, "moment_in_the_guest's_paw_sphere_muB": 0.12, "guest_bader_charge_e": 0.01, "largest_move_of_a_sheet_atom_A": 0.47, "cell_moment_muB": 0}, "top_of_the_path": {"height_A": 0.0, "nearest_neighbours_A": {"C": [1.3, 1.3]}, "moment_in_the_guest's_paw_sphere_muB": 0.0, "guest_bader_charge_e": -0.73, "largest_move_of_a_sheet_atom_A": 0.98, "sheet_bonds_opened": ["C–C from 1.42 to 2.60 Å"], "cell_moment_muB": 0, "energy_of_deforming_the_sheet_alone_eV": 8.47}, "path": {"about": "From above to below, in r²SCAN+rVV10 on the quicker settings and the coarser mesh. Energies count from the landing from above, and the images' include the smearing's entropy. Images are only roughly relaxed, on springs, and can lie a few per cent over a saddle. Of two humps in a hop that mirror each other only one was climbed.", "steps": [{"minimum_eV": 0.0, "height_A": 1.53, "nearest_neighbours_A": {"C": [1.53, 1.53]}}, {"hop": "not climbed, as it looked far lower than the highest"}, {"minimum_eV": 0.27, "nearest_neighbours_A": {"C": [1.55, 1.55, 1.55, 1.57]}}, {"hop": "climbed", "top_eV": 2.8, "images_height_A": [1.04, 0.69, 0.22, -0.22, -0.0, -0.04, -0.22, -0.68, -1.04], "images_eV": [0.27, 0.58, 0.51, 1.65, 2.8, 2.71, 0.56, 0.58, 0.27], "images_cell_moment_muB": [2.0, 2.0, 0.0, 0.0, 0.0, 0.0, 0.0, 2.0, 2.0], "its_dips_relaxed": [{"minimum_eV": 0.0, "height_A": -0.01, "nearest_neighbours_A": {"C": [1.45, 1.46, 1.53, 1.54]}}]}, {"minimum_eV": 0.27, "nearest_neighbours_A": {"C": [1.55, 1.55, 1.55, 1.57]}}, {"hop": "not climbed, as it looked far lower than the highest"}, {"minimum_eV": 0.0, "height_A": -1.53, "nearest_neighbours_A": {"C": [1.53, 1.53]}}]}, "structures": {"about": "Cartesian positions in Å, from r²SCAN+rVV10, of the guest and then of 24 of the sheet's atoms about its way.", "cell": [[14.737, 0.0, 0.0], [-7.368, 12.762, 0.0], [0.0, 0.0, 14.0]], "empty": ["C 0.00 1.42 0.00", "C 1.23 0.71 0.01", "C -1.23 3.55 0.00", "C 0.00 2.84 0.00", "C 2.46 -2.84 0.00", "C 1.23 -0.71 0.01", "C 2.46 -1.42 0.01", "C 2.46 1.42 0.01", "C 3.68 0.71 0.01", "C 1.23 3.55 0.00", "C 2.46 2.84 0.01", "C 3.68 -0.71 0.01", "C -3.68 0.71 0.00", "C -2.46 -2.84 0.00", "C -1.23 -3.55 0.00", "C -3.68 -0.71 0.00", "C -2.46 -1.42 0.00", "C -2.46 1.42 0.00", "C -1.23 0.71 0.00", "C -2.46 2.84 -0.01", "C 0.00 -2.84 0.01", "C 1.23 -3.55 0.00", "C -1.23 -0.71 0.00", "C 0.00 -1.42 0.01"], "landing_from_above": ["C -0.61 1.06 1.79", "C 0.04 1.47 0.47", "C 1.25 0.70 0.23", "C -1.22 3.56 0.13", "C 0.01 2.88 0.15", "C 2.45 -2.84 0.01", "C 1.23 -0.71 0.18", "C 2.45 -1.42 0.07", "C 2.46 1.42 0.10", "C 3.69 0.71 0.03", "C 1.23 3.56 0.02", "C 2.46 2.84 0.04", "C 3.68 -0.71 0.03", "C -3.69 0.71 0.10", "C -2.46 -2.85 -0.07", "C -1.23 -3.55 -0.06", "C -3.69 -0.71 0.04", "C -2.46 -1.43 0.02", "C -2.48 1.43 0.23", "C -1.27 0.66 0.47", "C -2.46 2.83 0.18", "C 0.00 -2.84 0.01", "C 1.23 -3.55 -0.02", "C -1.23 -0.76 0.15", "C -0.01 -1.43 0.12"], "top_of_the_path": ["C -0.61 1.06 0.00", "C 0.14 1.50 0.97", "C 1.31 0.69 0.52", "C -1.20 3.53 0.14", "C 0.03 2.92 0.52", "C 2.45 -2.83 0.00", "C 1.22 -0.68 0.14", "C 2.45 -1.40 0.08", "C 2.51 1.42 0.39", "C 3.71 0.71 0.20", "C 1.26 3.59 0.39", "C 2.49 2.85 0.41", "C 3.69 -0.71 0.12", "C -3.74 0.70 -0.39", "C -2.47 -2.86 -0.21", "C -1.23 -3.55 -0.12", "C -3.71 -0.73 -0.41", "C -2.49 -1.46 -0.40", "C -2.54 1.44 -0.52", "C -1.37 0.63 -0.97", "C -2.45 2.81 -0.14", "C -0.01 -2.83 -0.08", "C 1.22 -3.54 0.00", "C -1.25 -0.80 -0.53", "C -0.02 -1.40 -0.14"]}, "run_times": ["r²SCAN+rVV10 relaxations of the perfect sheet's unit in VASP, at eight lattice constants (2 atoms): 292 s on 8 vCPUs (AMD EPYC).", "r²SCAN+rVV10 relaxation in VASP, with any trials of other spin states, 6 runs (72 to 73 atoms): 331 to 16,512 s each on 16 vCPUs (AMD EPYC, Intel Xeon).", "a search for resting places and paths, by the learned potential PET-MAD-S 1.6 (73 atoms): 708 s on 8 vCPUs (Intel Xeon).", "r²SCAN+rVV10 relaxation of one image across its path, in VASP, 8 runs (73 atoms): 1,528 to 5,447 s each on 16 vCPUs (AMD EPYC).", "r²SCAN+rVV10 search for a saddle in VASP, with the guest's vibrations and any trials of other spin states there (73 atoms): 7,393 s on 16 vCPUs (AMD EPYC).", "single points in VASP, with any trials of other spin states, by r²SCAN+rVV10, rev-vdW-DF2, RPBE+D3(0), 3 runs (72 to 73 atoms): 2,696 to 4,710 s each on 16 vCPUs (AMD EPYC, Intel Xeon).", "single points in VASP, with any trials of other spin states, by r²SCAN+rVV10, HSE06+D3(BJ), 3 runs (72 to 73 atoms): 2,049 to 9,970 s each on 32 vCPUs (AMD EPYC).", "single points in VASP, with any trials of other spin states, by r²SCAN+rVV10 (72 atoms): 2,932 s on 16 vCPUs (AMD EPYC).", "the guest's vibrations by finite differences, in r²SCAN+rVV10, in VASP (73 atoms): 1,513 s on 16 vCPUs (AMD EPYC).", "single points in VASP, with any trials of other spin states, by r²SCAN+rVV10, rev-vdW-DF2, RPBE+D3(0) (1 atoms): 473 s on 8 vCPUs (AMD EPYC).", "single points in VASP, with any trials of other spin states, by r²SCAN+rVV10, HSE06+D3(BJ) (1 atoms): 333 s on 8 vCPUs (AMD EPYC).", "single points in VASP, with any trials of other spin states, by r²SCAN+rVV10 (1 atoms): 150 s on 8 vCPUs (AMD EPYC)."]}